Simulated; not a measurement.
{"formula": "Cu3As4O6F6", "space_group": "I23", "property": "magnetic ordering temperature, exchange couplings and magnons", "method": {"name": "r²SCAN+U (U = 3 eV on Cu) fit to collinear orders' energies, with a classical Monte Carlo", "program": "The DFT code and UppASD 6.0.2", "known_error": "Our tests had too few crystals with such spins to give its error."}, "notes": ["The couplings are from the energies of collinear orders, with the relaxed crystal held. 12 runs were made, in cells of up to 76 atoms. The k-meshes have 8 to 27 points.", "The magnons are from linear spin-wave theory without anisotropy.", "Without a U, this fit gave KCuF₃ five times its measured temperature, so with spins on Cu its temperatures may be far too high.", "The Curie–Weiss temperature is much rougher than an ordering temperature, and can have the wrong sign where couplings compete.", "A coupling's neighbours are the number of such pairs that an atom of its first site has, on average.", "With the same couplings, quantum spins S would have mean-field and Curie–Weiss temperatures (S + 1)/S times as large as these classical ones.", "With a U the couplings and magnons may still be too strong. Classical spins order too low, which can hide that in the temperature.", "The remaining notes are on the crystal's structure and ground state.", "In our tests on ten oxides and oxychlorides of divalent Cu, the gap in r²SCAN with a U missed measured ones by 0.4 eV on average, and was from 1.0 too narrow to 0.4 too wide.", "r²SCAN+U can choose the wrong magnetic order, or give one to a crystal that really has none.", "With a U, an order of the d orbitals can distort a crystal far more than it really does."], "values": {"neel_temperature_K": 39, "mean_field_temperature_K": 59, "curie_weiss_temperature_K": -57, "model_keeps_the_order": true, "magnon_bandwidth_meV": 31, "fastest_magnon_speed_km_per_s": 11, "mean_spins_with_what_they_induce_μB": {"Cu": 1.0}, "chief_couplings": [{"pair": "Cu–Cu", "distance_Å": 4.0, "neighbours": 4, "spins": "opposed", "J_meV": -3.71}, {"pair": "Cu–Cu", "distance_Å": 5.66, "neighbours": 8, "spins": "parallel", "J_meV": 0.03}, {"pair": "Cu–Cu", "distance_Å": 6.93, "neighbours": 8, "spins": "opposed", "J_meV": -0.02}, {"pair": "Cu–Cu", "distance_Å": 8.01, "neighbours": 2, "spins": "parallel", "J_meV": 0.07}]}, "structure": {"cell": {"a": 8.007}, "sites": [["Cu", "6b", 0, 0.5, 0.5], ["As", "8c", 0.1462, 0.1462, 0.1462], ["O", "12d", 0.2382, 0, 0], ["F", "12e", 0.2664, 0.5, 0]], "relaxed_in": "r²SCAN+U (U = 3 eV on Cu)", "starting_structure": "a calculated one from the Alexandria database"}, "ground_state": {"method": "r²SCAN+U", "program": "dft", "energy_above_hull_meV_per_atom": 30, "magnetic_order": "antiferromagnetic"}, "notes_on_the_results": {"notes": ["They are fitted to E = −Σ J e·e over pairs of unit vectors, so a positive J favours parallel spins. There are 6 couplings, out to 8.0 Å, which take in those of longer bonds. Of the couplings, 2 are too small to tell from none, and taken as none. The fit misses the energies by 0.01 meV per spin, where those energies span 15 meV per spin.", "All of one atom's couplings add up to: Cu +15.3 meV. In such a sum each counts as positive where it favours this order. In the model, parallel spins lie 15 meV per spin above this order, with the structure held.", "In the model this order is stable against every small turn, so no spiral, canting or other order lies lower.", "The remaining notes are on the crystal's structure and ground state.", "The crystal's relaxation began in space group I-43m with 19 atoms in the primitive cell, and didn't keep that symmetry."]}, "run_times": {"this_property": ["r²SCAN+U single point, 2 runs (38 atoms, 3×3×3 k-mesh, spin-polarised): 36 to 43 s each on 4 vCPUs.", "r²SCAN+U single point, 10 runs (spin-polarised): from 21 s (76 atoms, 2×2×2 k-mesh) to 67 s (76 atoms, 8 k-points) on 16 vCPUs (AMD EPYC), summing to 6.1 min.", "UppASD, classical Heisenberg Monte Carlo temperature scan with the model's ground state and spin waves (6 spins and 66 couplings per cell, supercells of some thousands of spins): 25 s on 16 vCPUs (AMD EPYC).", "Together these used 1.8 vCPU-hours."]}}